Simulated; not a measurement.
{"material": "amorphous Mg₀.₆Al₀.₄O₁.₀₃N₀.₁₁ on GaN", "family": "amorphous insulators on GaN and silicon carbide", "design": {"channel": "GaN", "host": "Mg", "guest": "Al", "share": 0.4, "nitrogen": 0.1}, "what": "one periodic stack of amorphous Mg₀.₆Al₀.₄O₁.₀₃N₀.₁₁ and GaN(0001), with two interfaces", "formula": "Al26Ga120Mg39H18N128O75", "method": "Quenched from the melt with the learned potential PET-MAD, and partly relaxed in r²SCAN with the channel's inner planes held. The barriers use this stack's line-up, HSE06 edges for the channel, and dielectric-dependent PBE0 edges for the vibrating glass. The channel is two mirrored halves, whose backs are capped with hydrogen and face each other across a gap.", "check_against_measurements": {"summary": "Barriers for holes were compared with 18 photoemission values from three groups, mostly of simple oxides on GaN. A change of insulator within one group's values was 0.63 eV off, against 1.03 eV for predicting no change, but among the metal oxides alone it was hardly better than predicting no change. Barriers for electrons failed the same check (1.6 eV off, no better than no change), and oxynitrides, the interface's own dipole and the other properties are unchecked.", "properties": {"barrier for holes": {"bar": "missed, with an error in a change of 0.63 eV, where 0.5 was allowed and predicting no change gives 1.03", "least_change_taken_as_resolved": "0.65 eV"}}, "failed": {"barrier for electrons": "an error in a change of 1.63 eV, against a bar of 0.50 and 1.60 for predicting no change"}}, "known_limit": "Against 12 measured cases on GaN and SiC, ten of this method's conduction edges were within about 0.8 eV, as often high as low. MgO's was about 3 eV too low, and that of an oxide of Al and Ti 1.5 eV too high. So a change in the barrier for electrons between insulators was no better than predicting none.", "caveats": ["By our own rule, a cell is partly crystallised if its cations' strongest Bragg peak is over half a perfect crystal's. Glassy ones have 0.15 to 0.4 of it, and some lie between.", "The hybrid's gaps of these glasses can miss those of real films by about 2 eV either way. Silica's is 9.9 eV against a measured 8.9 (Afanas'ev and Stesmans, 2000), and MgO's barriers on GaN are 2.3 eV for holes and 0.1 for electrons, against a measured 1.2 and 2.8 (Supardan and colleagues, 2019)."], "why_null": "On GaN, this method put the conduction edge about 3 eV too low for MgO, and 1.5 eV too high for an oxide of Al and Ti, so it gives no barrier for electrons for insulators like those.", "against_photoemission": "This very pair wasn't compared. In the check's MgO on GaN, the insulator's conduction edge over the channel's valence edge is 2.91 eV below one group's measured value, and the barrier for holes is 1.12 eV above one group's measured value. Nitrogen moves the valence edge, and this design may miss by another amount.", "quench_ps": 13.8, "partly_crystallised": false, "strongest_bragg_peak_of_the_cations": 0.273, "barriers_ev": {"electrons": null, "holes": 0.998}, "r2scan_gap_at_one_k_point_ev": 1.827, "largest_force_left_ev_angstrom": 0.041, "structure_from_learned_potential": {"lattice_angstrom": [[9.567, 5.524, 0.0], [-9.567, 5.524, 0.0], [0.0, 0.0, 46.464]], "sites_fractional": [["Ga", 0.0016, 0.5023, 0.6027], ["Ga", 0.1662, 0.8366, 0.6049], ["Ga", 0.9972, 0.002, 0.6019], ["Ga", 0.1651, 0.3359, 0.6031], ["Ga", 0.3282, 0.6684, 0.6042], ["Ga", 0.3358, 0.1728, 0.6086], ["Ga", 0.5005, 0.5067, 0.603], ["Ga", 0.6672, 0.8396, 0.6029], ["Ga", 0.5007, 0.0036, 0.6042], ["Ga", 0.6726, 0.3379, 0.6026], ["Ga", 0.8341, 0.668, 0.6017], ["Ga", 0.8354, 0.1698, 0.6023], ["N", 0.1654, 0.6694, 0.5894], ["N", 0.335, 0.0071, 0.5912], ["N", 0.1689, 0.1695, 0.5911], ["N", 0.3318, 0.503, 0.5901], ["N", 0.4973, 0.8344, 0.5905], ["N", 0.502, 0.3373, 0.5914], ["N", 0.668, 0.6724, 0.5897], ["N", 0.8324, 0.0031, 0.5888], ["N", 0.6676, 0.1688, 0.5899], ["N", 0.8361, 0.5029, 0.5888], ["N", 0.9995, 0.8367, 0.5894], ["N", 0.0003, 0.3358, 0.5891], ["Ga", 0.1667, 0.6674, 0.5478], ["Ga", 0.3334, 0.0014, 0.549], ["Ga", 0.1682, 0.1671, 0.5485], ["Ga", 0.333, 0.5006, 0.5479], ["Ga", 0.4992, 0.8333, 0.5482], ["Ga", 0.4993, 0.3327, 0.5487], ["Ga", 0.6668, 0.6675, 0.5476], ["Ga", 0.8332, 0.0002, 0.5471], ["Ga", 0.6664, 0.1665, 0.5478], ["Ga", 0.8338, 0.5002, 0.5472], ["Ga", 0.0007, 0.8338, 0.5476], ["Ga", 0.0003, 0.3338, 0.5474], ["N", 0.0, 0.5, 0.5342], ["N", 0.1667, 0.8333, 0.5342], ["N", 0.0, 0.0, 0.5342], ["N", 0.1667, 0.3333, 0.5342], ["N", 0.3333, 0.6667, 0.5342], ["N", 0.3333, 0.1667, 0.5342], ["N", 0.5, 0.5, 0.5342], ["N", 0.6667, 0.8333, 0.5342], ["N", 0.5, 0.0, 0.5342], ["N", 0.6667, 0.3333, 0.5342], ["N", 0.8333, 0.6667, 0.5342], ["N", 0.8333, 0.1667, 0.5342], ["Ga", 0.0, 0.5, 0.4921], ["Ga", 0.1667, 0.8333, 0.4921], ["Ga", 0.0, 0.0, 0.4921], ["Ga", 0.1667, 0.3333, 0.4921], ["Ga", 0.3333, 0.6667, 0.4921], ["Ga", 0.3333, 0.1667, 0.4921], ["Ga", 0.5, 0.5, 0.4921], ["Ga", 0.6667, 0.8333, 0.4921], ["Ga", 0.5, 0.0, 0.4921], ["Ga", 0.6667, 0.3333, 0.4921], ["Ga", 0.8333, 0.6667, 0.4921], ["Ga", 0.8333, 0.1667, 0.4921], ["N", 0.1667, 0.6667, 0.4783], ["N", 0.3333, 1.0, 0.4783], ["N", 0.1667, 0.1667, 0.4783], ["N", 0.3333, 0.5, 0.4783], ["N", 0.5, 0.8333, 0.4783], ["N", 0.5, 0.3333, 0.4783], ["N", 0.6667, 0.6667, 0.4783], ["N", 0.8333, 1.0, 0.4783], ["N", 0.6667, 0.1667, 0.4783], ["N", 0.8333, 0.5, 0.4783], ["N", 0.0, 0.8333, 0.4783], ["N", 1.0, 0.3333, 0.4783], ["Ga", 0.1667, 0.6667, 0.4362], ["Ga", 0.3333, 1.0, 0.4362], ["Ga", 0.1667, 0.1667, 0.4362], ["Ga", 0.3333, 0.5, 0.4362], ["Ga", 0.5, 0.8333, 0.4362], ["Ga", 0.5, 0.3333, 0.4362], ["Ga", 0.6667, 0.6667, 0.4362], ["Ga", 0.8333, 1.0, 0.4362], ["Ga", 0.6667, 0.1667, 0.4362], ["Ga", 0.8333, 0.5, 0.4362], ["Ga", 0.0, 0.8333, 0.4362], ["Ga", 1.0, 0.3333, 0.4362], ["N", 0.0, 0.5, 0.4224], ["N", 0.1667, 0.8333, 0.4224], ["N", 0.0, 0.0, 0.4224], ["N", 0.1667, 0.3333, 0.4224], ["N", 0.3333, 0.6667, 0.4224], ["N", 0.3333, 0.1667, 0.4224], ["N", 0.5, 0.5, 0.4224], ["N", 0.6667, 0.8333, 0.4224], ["N", 0.5, 0.0, 0.4224], ["N", 0.6667, 0.3333, 0.4224], ["N", 0.8333, 0.6667, 0.4224], ["N", 0.8333, 0.1667, 0.4224], ["Ga", 0.0, 0.5, 0.3803], ["Ga", 0.1667, 0.8333, 0.3803], ["Ga", 0.0, 0.0, 0.3803], ["Ga", 0.1667, 0.3333, 0.3803], ["Ga", 0.3333, 0.6667, 0.3803], ["Ga", 0.3333, 0.1667, 0.3803], ["Ga", 0.5, 0.5, 0.3803], ["Ga", 0.6667, 0.8333, 0.3803], ["Ga", 0.5, 0.0, 0.3803], ["Ga", 0.6667, 0.3333, 0.3803], ["Ga", 0.8333, 0.6667, 0.3803], ["Ga", 0.8333, 0.1667, 0.3803], ["N", 0.1667, 0.6667, 0.3665], ["N", 0.3333, 1.0, 0.3665], ["N", 0.1667, 0.1667, 0.3665], ["N", 0.3333, 0.5, 0.3665], ["N", 0.5, 0.8333, 0.3665], ["N", 0.5, 0.3333, 0.3665], ["N", 0.6667, 0.6667, 0.3665], ["N", 0.8333, 1.0, 0.3665], ["N", 0.6667, 0.1667, 0.3665], ["N", 0.8333, 0.5, 0.3665], ["N", 0.0, 0.8333, 0.3665], ["N", 1.0, 0.3333, 0.3665], ["H", 0.3333, 1.0, 0.3445], ["H", 0.1667, 0.1667, 0.3445], ["H", 0.3333, 0.5, 0.3445], ["H", 0.5, 0.8333, 0.3445], ["H", 0.6667, 0.6667, 0.3445], ["H", 0.6667, 0.1667, 0.3445], ["H", 0.8333, 0.5, 0.3445], ["H", 0.0, 0.8333, 0.3445], ["H", 1.0, 0.3333, 0.3445], ["Ga", 0.0092, 0.4971, 0.9986], ["Ga", 0.1683, 0.8256, 0.9982], ["Ga", 0.0081, 0.0018, 0.0015], ["Ga", 0.1785, 0.3379, 0.0033], ["Ga", 0.3449, 0.6751, 0.9977], ["Ga", 0.3405, 0.161, 0.9976], ["Ga", 0.5031, 0.4997, 0.002], ["Ga", 0.6736, 0.8347, 0.0034], ["Ga", 0.5069, 0.0024, 0.0012], ["Ga", 0.6743, 0.3387, 0.0002], ["Ga", 0.838, 0.6667, 0.0017], ["Ga", 0.8402, 0.1669, 0.0004], ["N", 0.1734, 0.6629, 0.0133], ["N", 0.3356, 0.9951, 0.013], ["N", 0.1775, 0.167, 0.0134], ["N", 0.3423, 0.5087, 0.0146], ["N", 0.5079, 0.8378, 0.0146], ["N", 0.5026, 0.3296, 0.0134], ["N", 0.6709, 0.666, 0.0153], ["N", 0.8411, 0.0024, 0.0149], ["N", 0.6731, 0.1708, 0.0133], ["N", 0.8432, 0.5021, 0.0134], ["N", 0.0057, 0.8324, 0.0139], ["N", 0.0063, 0.3318, 0.0148], ["Ga", 0.1676, 0.6659, 0.0551], ["Ga", 0.3329, 0.9991, 0.0553], ["Ga", 0.1686, 0.1665, 0.0559], ["Ga", 0.3347, 0.5025, 0.0563], ["Ga", 0.4998, 0.8332, 0.0563], ["Ga", 0.4996, 0.3318, 0.0557], ["Ga", 0.6671, 0.6663, 0.0568], ["Ga", 0.8347, 0.001, 0.0566], ["Ga", 0.6676, 0.1673, 0.0558], ["Ga", 0.8353, 0.5002, 0.0558], ["Ga", 0.0014, 0.8331, 0.0559], ["Ga", 0.0003, 0.3336, 0.0562], ["N", 0.0, 0.5, 0.0697], ["N", 0.1667, 0.8333, 0.0697], ["N", 0.0, 0.0, 0.0697], ["N", 0.1667, 0.3333, 0.0697], ["N", 0.3333, 0.6667, 0.0697], ["N", 0.3333, 0.1667, 0.0697], ["N", 0.5, 0.5, 0.0697], ["N", 0.6667, 0.8333, 0.0697], ["N", 0.5, 0.0, 0.0697], ["N", 0.6667, 0.3333, 0.0697], ["N", 0.8333, 0.6667, 0.0697], ["N", 0.8333, 0.1667, 0.0697], ["Ga", 0.0, 0.5, 0.1118], ["Ga", 0.1667, 0.8333, 0.1118], ["Ga", 0.0, 0.0, 0.1118], ["Ga", 0.1667, 0.3333, 0.1118], ["Ga", 0.3333, 0.6667, 0.1118], ["Ga", 0.3333, 0.1667, 0.1118], ["Ga", 0.5, 0.5, 0.1118], ["Ga", 0.6667, 0.8333, 0.1118], ["Ga", 0.5, 0.0, 0.1118], ["Ga", 0.6667, 0.3333, 0.1118], ["Ga", 0.8333, 0.6667, 0.1118], ["Ga", 0.8333, 0.1667, 0.1118], ["N", 0.1667, 0.6667, 0.1256], ["N", 0.3333, 1.0, 0.1256], ["N", 0.1667, 0.1667, 0.1256], ["N", 0.3333, 0.5, 0.1256], ["N", 0.5, 0.8333, 0.1256], ["N", 0.5, 0.3333, 0.1256], ["N", 0.6667, 0.6667, 0.1256], ["N", 0.8333, 1.0, 0.1256], ["N", 0.6667, 0.1667, 0.1256], ["N", 0.8333, 0.5, 0.1256], ["N", 0.0, 0.8333, 0.1256], ["N", 1.0, 0.3333, 0.1256], ["Ga", 0.1667, 0.6667, 0.1677], ["Ga", 0.3333, 1.0, 0.1677], ["Ga", 0.1667, 0.1667, 0.1677], ["Ga", 0.3333, 0.5, 0.1677], ["Ga", 0.5, 0.8333, 0.1677], ["Ga", 0.5, 0.3333, 0.1677], ["Ga", 0.6667, 0.6667, 0.1677], ["Ga", 0.8333, 1.0, 0.1677], ["Ga", 0.6667, 0.1667, 0.1677], ["Ga", 0.8333, 0.5, 0.1677], ["Ga", 0.0, 0.8333, 0.1677], ["Ga", 1.0, 0.3333, 0.1677], ["N", 0.0, 0.5, 0.1815], ["N", 0.1667, 0.8333, 0.1815], ["N", 0.0, 0.0, 0.1815], ["N", 0.1667, 0.3333, 0.1815], ["N", 0.3333, 0.6667, 0.1815], ["N", 0.3333, 0.1667, 0.1815], ["N", 0.5, 0.5, 0.1815], ["N", 0.6667, 0.8333, 0.1815], ["N", 0.5, 0.0, 0.1815], ["N", 0.6667, 0.3333, 0.1815], ["N", 0.8333, 0.6667, 0.1815], ["N", 0.8333, 0.1667, 0.1815], ["Ga", 0.0, 0.5, 0.2236], ["Ga", 0.1667, 0.8333, 0.2236], ["Ga", 0.0, 0.0, 0.2236], ["Ga", 0.1667, 0.3333, 0.2236], ["Ga", 0.3333, 0.6667, 0.2236], ["Ga", 0.3333, 0.1667, 0.2236], ["Ga", 0.5, 0.5, 0.2236], ["Ga", 0.6667, 0.8333, 0.2236], ["Ga", 0.5, 0.0, 0.2236], ["Ga", 0.6667, 0.3333, 0.2236], ["Ga", 0.8333, 0.6667, 0.2236], ["Ga", 0.8333, 0.1667, 0.2236], ["N", 0.1667, 0.6667, 0.2374], ["N", 0.3333, 1.0, 0.2374], ["N", 0.1667, 0.1667, 0.2374], ["N", 0.3333, 0.5, 0.2374], ["N", 0.5, 0.8333, 0.2374], ["N", 0.5, 0.3333, 0.2374], ["N", 0.6667, 0.6667, 0.2374], ["N", 0.8333, 1.0, 0.2374], ["N", 0.6667, 0.1667, 0.2374], ["N", 0.8333, 0.5, 0.2374], ["N", 0.0, 0.8333, 0.2374], ["N", 1.0, 0.3333, 0.2374], ["H", 0.3333, 1.0, 0.2593], ["H", 0.1667, 0.1667, 0.2593], ["H", 0.3333, 0.5, 0.2593], ["H", 0.5, 0.8333, 0.2593], ["H", 0.6667, 0.6667, 0.2593], ["H", 0.6667, 0.1667, 0.2593], ["H", 0.8333, 0.5, 0.2593], ["H", 0.0, 0.8333, 0.2593], ["H", 1.0, 0.3333, 0.2593], ["Mg", 0.9846, 0.8302, 0.658], ["O", 0.9846, 0.0421, 0.8702], ["O", 0.9979, 0.6285, 0.6863], ["Mg", 0.5038, 0.428, 0.8252], ["O", 0.6591, 0.6787, 0.7368], ["O", 0.3583, 0.5528, 0.7395], ["N", 0.2335, 0.5495, 0.7979], ["Mg", 0.6798, 0.1756, 0.6634], ["O", 0.8462, 0.5539, 0.7394], ["O", 0.5095, 0.6805, 0.6918], ["Mg", 0.7781, 0.9172, 0.8848], ["O", 0.6751, 0.8577, 0.6433], ["O", 0.7094, 0.716, 0.8681], ["O", 0.6506, 0.2974, 0.8573], ["Al", 0.8411, 0.8428, 0.9501], ["Al", 0.4939, 0.5429, 0.7196], ["Al", 0.3536, 0.211, 0.6903], ["O", 0.157, 0.6018, 0.9125], ["Mg", 0.4235, 0.6906, 0.7714], ["Mg", 0.8185, 0.2625, 0.7714], ["Mg", 0.5107, 0.5685, 0.8742], ["O", 0.9801, 0.3118, 0.7392], ["O", 0.9986, 0.9864, 0.9618], ["Mg", 0.6714, 0.3587, 0.7179], ["Al", 0.5521, 0.8641, 0.9456], ["Al", 0.8065, 0.3131, 0.8695], ["O", 0.505, 0.5235, 0.6427], ["Mg", 0.2214, 0.3534, 0.787], ["Mg", 0.1368, 0.1609, 0.6596], ["Al", 0.0252, 0.3113, 0.9482], ["O", 0.133, 0.0181, 0.7817], ["Mg", 0.5461, 0.3812, 0.6579], ["O", 0.6793, 0.1137, 0.7985], ["Mg", 0.6934, 0.5527, 0.7647], ["O", 0.9277, 0.4546, 0.8473], ["O", 0.3804, 0.3866, 0.6955], ["N", 0.382, 0.7065, 0.9568], ["O", 0.5048, 0.4947, 0.9622], ["Al", 0.7901, 0.6691, 0.8959], ["Mg", 0.4847, 0.9766, 0.7831], ["O", 0.5603, 0.1578, 0.9128], ["O", 0.9939, 0.4885, 0.6433], ["Al", 0.8534, 0.5165, 0.818], ["O", 0.855, 0.3194, 0.6881], ["N", 0.3391, 0.1864, 0.6499], ["O", 0.8538, 0.1853, 0.9608], ["O", 0.1316, 0.6216, 0.7403], ["Mg", 0.9669, 0.2119, 0.8857], ["O", 0.6431, 0.5099, 0.9103], ["Mg", 0.7618, 0.7109, 0.8279], ["Al", 0.3645, 0.6682, 0.8271], ["O", 0.3534, 0.5169, 0.9013], ["N", 0.1573, 0.8308, 0.6445], ["Mg", 0.9629, 0.5284, 0.9233], ["Mg", 0.7301, 0.2388, 0.9395], ["O", 0.9365, 0.4478, 0.7924], ["Mg", 0.3557, 0.516, 0.9439], ["O", 0.8456, 0.1693, 0.6427], ["O", 0.9204, 0.6299, 0.8957], ["Mg", 0.3283, 0.503, 0.6643], ["O", 0.3115, 0.6641, 0.6446], ["O", 0.4906, 0.8185, 0.8055], ["O", 0.3684, 0.2902, 0.7962], ["Mg", 0.1893, 0.0116, 0.7414], ["O", 0.8387, 0.8286, 0.9138], ["N", 0.8632, 0.9211, 0.8115], ["O", 0.507, 0.1927, 0.6942], ["O", 0.2423, 0.1382, 0.9001], ["O", 0.4768, 0.8649, 0.7447], ["Mg", 0.2613, 0.3174, 0.8854], ["O", 0.1286, 0.3778, 0.8663], ["Mg", 0.0442, 0.6709, 0.8631], ["Al", 0.1681, 0.6923, 0.6642], ["Al", 0.2491, 0.7355, 0.9382], ["O", 0.5259, 0.0085, 0.9602], ["O", 0.1671, 0.8765, 0.8711], ["Al", 0.001, 0.0713, 0.8316], ["O", 0.9411, 0.6943, 0.8315], ["O", 0.3982, 0.0526, 0.809], ["O", 0.079, 0.7303, 0.7805], ["Al", 0.2786, 0.1069, 0.8061], ["Mg", 0.6965, 0.9602, 0.8153], ["O", 0.4664, 0.5887, 0.8336], ["Mg", 0.9764, 0.9961, 0.7108], ["Mg", 0.1616, 0.136, 0.9388], ["O", 0.6905, 0.8505, 0.963], ["O", 0.9756, 0.9974, 0.6424], ["O", 0.8298, 0.6539, 0.6419], ["O", 0.8625, 0.3378, 0.9065], ["Mg", 0.5691, 0.1329, 0.8324], ["O", 0.0101, 0.8412, 0.731], ["O", 0.1699, 0.0785, 0.8363], ["O", 0.3411, 0.8896, 0.9154], ["O", 0.1484, 0.4667, 0.6897], ["Mg", 0.0254, 0.8432, 0.8036], ["Al", 0.8255, 0.0076, 0.6627], ["Al", 0.0195, 0.6983, 0.7444], ["O", 0.3198, 0.8181, 0.6882], ["O", 0.0102, 0.4622, 0.9593], ["Mg", 0.1809, 0.368, 0.7236], ["Al", 0.6555, 0.5052, 0.948], ["Al", 0.6094, 0.049, 0.8887], ["O", 0.3889, 0.1112, 0.7486], ["O", 0.1553, 0.7869, 0.96], ["Al", 0.8414, 0.171, 0.7162], ["N", 0.2695, 0.6894, 0.8584], ["Mg", 0.4923, 0.832, 0.6644], ["Al", 0.225, 0.5469, 0.8842], ["Al", 0.1432, 0.0201, 0.8734], ["O", 0.6991, 0.3531, 0.643], ["O", 0.334, 0.1265, 0.9572], ["O", 0.8354, 0.8427, 0.6862], ["O", 0.2261, 0.2567, 0.75], ["Mg", 0.6664, 0.6875, 0.6619], ["Mg", 0.5431, 0.3121, 0.8884], ["Mg", 0.6649, 0.8585, 0.7217], ["O", 0.0426, 0.22, 0.8085], ["O", 0.1904, 0.3478, 0.9638], ["N", 0.7728, 0.1229, 0.8668], ["O", 0.8037, 0.6686, 0.9615], ["Al", 0.3166, 0.8602, 0.8756], ["O", 0.0707, 0.2386, 0.9193], ["O", 0.7029, 0.2003, 0.7355], ["O", 0.1499, 0.3348, 0.6435], ["O", 0.4367, 0.3684, 0.8648], ["O", 0.5128, 0.0089, 0.6444], ["O", 0.1827, 0.0828, 0.7005], ["N", 0.6963, 0.5206, 0.8065], ["O", 0.6989, 0.0177, 0.6913], ["Al", 0.3916, 0.27, 0.7577], ["O", 0.7052, 0.5071, 0.6869], ["Al", 0.1061, 0.5821, 0.7795], ["Mg", 0.9964, 0.474, 0.7135], ["Al", 0.4152, 0.0489, 0.9366], ["Mg", 0.9621, 0.0533, 0.775], ["Mg", 0.0582, 0.4017, 0.8274], ["Mg", 0.8177, 0.6835, 0.7118], ["Mg", 0.3243, 0.7001, 0.7189], ["Al", 0.8473, 0.5142, 0.6618], ["O", 0.9736, 0.1548, 0.6869], ["Mg", 0.337, 0.9888, 0.6603], ["O", 0.6855, 0.3695, 0.9601], ["O", 0.8528, 0.0244, 0.7385], ["O", 0.5361, 0.4094, 0.7412], ["O", 0.6205, 0.9217, 0.9104], ["Al", 0.0021, 0.3357, 0.6636], ["O", 0.4773, 0.9894, 0.8631], ["Mg", 0.5091, 0.0549, 0.7242]]}, "structure_after_r2scan": {"lattice_angstrom": [[9.567, 5.524, 0.0], [-9.567, 5.524, 0.0], [0.0, 0.0, 46.464]], "sites_fractional": [["Ga", 0.9982, 0.5004, 0.6028], ["Ga", 0.1627, 0.8339, 0.6049], ["Ga", 0.9941, 0.9997, 0.6022], ["Ga", 0.1618, 0.3342, 0.6034], ["Ga", 0.325, 0.666, 0.6043], ["Ga", 0.3317, 0.17, 0.6089], ["Ga", 0.4972, 0.5045, 0.6027], ["Ga", 0.6645, 0.838, 0.6028], ["Ga", 0.4971, 0.0012, 0.6044], ["Ga", 0.6688, 0.3355, 0.6026], ["Ga", 0.8309, 0.6661, 0.6018], ["Ga", 0.8323, 0.1681, 0.6023], ["N", 0.1624, 0.6669, 0.5894], ["N", 0.332, 0.0049, 0.5912], ["N", 0.1654, 0.1678, 0.5912], ["N", 0.3285, 0.5008, 0.59], ["N", 0.4944, 0.8325, 0.5905], ["N", 0.4988, 0.335, 0.5912], ["N", 0.6653, 0.6708, 0.5896], ["N", 0.83, 0.0019, 0.5887], ["N", 0.6645, 0.1667, 0.5899], ["N", 0.8331, 0.5011, 0.5889], ["N", 0.9962, 0.8348, 0.5894], ["N", 0.9974, 0.3343, 0.5892], ["Ga", 0.1664, 0.6671, 0.548], ["Ga", 0.3331, 0.0013, 0.5491], ["Ga", 0.1678, 0.167, 0.5487], ["Ga", 0.3324, 0.5004, 0.5481], ["Ga", 0.4987, 0.8332, 0.5483], ["Ga", 0.4988, 0.3324, 0.5488], ["Ga", 0.6667, 0.6674, 0.5477], ["Ga", 0.8331, 0.0001, 0.5473], ["Ga", 0.6659, 0.1662, 0.5479], ["Ga", 0.8336, 0.5001, 0.5474], ["Ga", 0.0003, 0.8336, 0.5478], ["Ga", 0.0, 0.3337, 0.5476], ["N", 0.0, 0.5, 0.5342], ["N", 0.1667, 0.8333, 0.5342], ["N", 0.0, 0.0, 0.5342], ["N", 0.1667, 0.3333, 0.5342], ["N", 0.3333, 0.6667, 0.5342], ["N", 0.3333, 0.1667, 0.5342], ["N", 0.5, 0.5, 0.5342], ["N", 0.6667, 0.8333, 0.5342], ["N", 0.5, 0.0, 0.5342], ["N", 0.6667, 0.3333, 0.5342], ["N", 0.8333, 0.6667, 0.5342], ["N", 0.8333, 0.1667, 0.5342], ["Ga", 0.0, 0.5, 0.4921], ["Ga", 0.1667, 0.8333, 0.4921], ["Ga", 0.0, 0.0, 0.4921], ["Ga", 0.1667, 0.3333, 0.4921], ["Ga", 0.3333, 0.6667, 0.4921], ["Ga", 0.3333, 0.1667, 0.4921], ["Ga", 0.5, 0.5, 0.4921], ["Ga", 0.6667, 0.8333, 0.4921], ["Ga", 0.5, 0.0, 0.4921], ["Ga", 0.6667, 0.3333, 0.4921], ["Ga", 0.8333, 0.6667, 0.4921], ["Ga", 0.8333, 0.1667, 0.4921], ["N", 0.1667, 0.6667, 0.4783], ["N", 0.3333, 1.0, 0.4783], ["N", 0.1667, 0.1667, 0.4783], ["N", 0.3333, 0.5, 0.4783], ["N", 0.5, 0.8333, 0.4783], ["N", 0.5, 0.3333, 0.4783], ["N", 0.6667, 0.6667, 0.4783], ["N", 0.8333, 1.0, 0.4783], ["N", 0.6667, 0.1667, 0.4783], ["N", 0.8333, 0.5, 0.4783], ["N", 0.0, 0.8333, 0.4783], ["N", 1.0, 0.3333, 0.4783], ["Ga", 0.1667, 0.6667, 0.4362], ["Ga", 0.3333, 1.0, 0.4362], ["Ga", 0.1667, 0.1667, 0.4362], ["Ga", 0.3333, 0.5, 0.4362], ["Ga", 0.5, 0.8333, 0.4362], ["Ga", 0.5, 0.3333, 0.4362], ["Ga", 0.6667, 0.6667, 0.4362], ["Ga", 0.8333, 1.0, 0.4362], ["Ga", 0.6667, 0.1667, 0.4362], ["Ga", 0.8333, 0.5, 0.4362], ["Ga", 0.0, 0.8333, 0.4362], ["Ga", 1.0, 0.3333, 0.4362], ["N", 0.0, 0.5, 0.4224], ["N", 0.1667, 0.8333, 0.4224], ["N", 0.0, 0.0, 0.4224], ["N", 0.1667, 0.3333, 0.4224], ["N", 0.3333, 0.6667, 0.4224], ["N", 0.3333, 0.1667, 0.4224], ["N", 0.5, 0.5, 0.4224], ["N", 0.6667, 0.8333, 0.4224], ["N", 0.5, 0.0, 0.4224], ["N", 0.6667, 0.3333, 0.4224], ["N", 0.8333, 0.6667, 0.4224], ["N", 0.8333, 0.1667, 0.4224], ["Ga", 0.0, 0.5, 0.3803], ["Ga", 0.1667, 0.8333, 0.3803], ["Ga", 0.0, 0.0, 0.3803], ["Ga", 0.1667, 0.3333, 0.3803], ["Ga", 0.3333, 0.6667, 0.3803], ["Ga", 0.3333, 0.1667, 0.3803], ["Ga", 0.5, 0.5, 0.3803], ["Ga", 0.6667, 0.8333, 0.3803], ["Ga", 0.5, 0.0, 0.3803], ["Ga", 0.6667, 0.3333, 0.3803], ["Ga", 0.8333, 0.6667, 0.3803], ["Ga", 0.8333, 0.1667, 0.3803], ["N", 0.1667, 0.6667, 0.3665], ["N", 0.3333, 1.0, 0.3665], ["N", 0.1667, 0.1667, 0.3665], ["N", 0.3333, 0.5, 0.3665], ["N", 0.5, 0.8333, 0.3665], ["N", 0.5, 0.3333, 0.3665], ["N", 0.6667, 0.6667, 0.3665], ["N", 0.8333, 1.0, 0.3665], ["N", 0.6667, 0.1667, 0.3665], ["N", 0.8333, 0.5, 0.3665], ["N", 0.0, 0.8333, 0.3665], ["N", 1.0, 0.3333, 0.3665], ["H", 0.3333, 1.0, 0.3445], ["H", 0.1667, 0.1667, 0.3445], ["H", 0.3333, 0.5, 0.3445], ["H", 0.5, 0.8333, 0.3445], ["H", 0.6667, 0.6667, 0.3445], ["H", 0.6667, 0.1667, 0.3445], ["H", 0.8333, 0.5, 0.3445], ["H", 0.0, 0.8333, 0.3445], ["H", 1.0, 0.3333, 0.3445], ["Ga", 0.0044, 0.4953, 0.9987], ["Ga", 0.1639, 0.8237, 0.9984], ["Ga", 0.0031, 0.9992, 0.0011], ["Ga", 0.1734, 0.3359, 0.0032], ["Ga", 0.3399, 0.6729, 0.9976], ["Ga", 0.3357, 0.159, 0.9974], ["Ga", 0.4987, 0.498, 0.0019], ["Ga", 0.669, 0.8328, 0.0031], ["Ga", 0.5025, 0.0004, 0.001], ["Ga", 0.67, 0.3369, 0.0], ["Ga", 0.8341, 0.6648, 0.0013], ["Ga", 0.8357, 0.1651, 0.0004], ["N", 0.1692, 0.6611, 0.0135], ["N", 0.3321, 0.9937, 0.013], ["N", 0.173, 0.1648, 0.0132], ["N", 0.3381, 0.5063, 0.0146], ["N", 0.5041, 0.8362, 0.0145], ["N", 0.4987, 0.328, 0.0133], ["N", 0.6674, 0.6646, 0.0151], ["N", 0.8369, 0.0005, 0.0148], ["N", 0.6691, 0.1691, 0.0133], ["N", 0.8389, 0.5006, 0.0134], ["N", 0.0016, 0.8307, 0.0138], ["N", 0.0019, 0.3301, 0.0149], ["Ga", 0.1672, 0.6656, 0.0552], ["Ga", 0.3325, 0.999, 0.0552], ["Ga", 0.1681, 0.1662, 0.0557], ["Ga", 0.3342, 0.5023, 0.0562], ["Ga", 0.4994, 0.8331, 0.0562], ["Ga", 0.4992, 0.3317, 0.0555], ["Ga", 0.6668, 0.6663, 0.0566], ["Ga", 0.8342, 0.0008, 0.0564], ["Ga", 0.6671, 0.1672, 0.0557], ["Ga", 0.8348, 0.5002, 0.0556], ["Ga", 0.0007, 0.8328, 0.0558], ["Ga", 0.9999, 0.3335, 0.0562], ["N", 0.0, 0.5, 0.0697], ["N", 0.1667, 0.8333, 0.0697], ["N", 0.0, 0.0, 0.0697], ["N", 0.1667, 0.3333, 0.0697], ["N", 0.3333, 0.6667, 0.0697], ["N", 0.3333, 0.1667, 0.0697], ["N", 0.5, 0.5, 0.0697], ["N", 0.6667, 0.8333, 0.0697], ["N", 0.5, 0.0, 0.0697], ["N", 0.6667, 0.3333, 0.0697], ["N", 0.8333, 0.6667, 0.0697], ["N", 0.8333, 0.1667, 0.0697], ["Ga", 0.0, 0.5, 0.1118], ["Ga", 0.1667, 0.8333, 0.1118], ["Ga", 0.0, 0.0, 0.1118], ["Ga", 0.1667, 0.3333, 0.1118], ["Ga", 0.3333, 0.6667, 0.1118], ["Ga", 0.3333, 0.1667, 0.1118], ["Ga", 0.5, 0.5, 0.1118], ["Ga", 0.6667, 0.8333, 0.1118], ["Ga", 0.5, 0.0, 0.1118], ["Ga", 0.6667, 0.3333, 0.1118], ["Ga", 0.8333, 0.6667, 0.1118], ["Ga", 0.8333, 0.1667, 0.1118], ["N", 0.1667, 0.6667, 0.1256], ["N", 0.3333, 1.0, 0.1256], ["N", 0.1667, 0.1667, 0.1256], ["N", 0.3333, 0.5, 0.1256], ["N", 0.5, 0.8333, 0.1256], ["N", 0.5, 0.3333, 0.1256], ["N", 0.6667, 0.6667, 0.1256], ["N", 0.8333, 1.0, 0.1256], ["N", 0.6667, 0.1667, 0.1256], ["N", 0.8333, 0.5, 0.1256], ["N", 0.0, 0.8333, 0.1256], ["N", 1.0, 0.3333, 0.1256], ["Ga", 0.1667, 0.6667, 0.1677], ["Ga", 0.3333, 1.0, 0.1677], ["Ga", 0.1667, 0.1667, 0.1677], ["Ga", 0.3333, 0.5, 0.1677], ["Ga", 0.5, 0.8333, 0.1677], ["Ga", 0.5, 0.3333, 0.1677], ["Ga", 0.6667, 0.6667, 0.1677], ["Ga", 0.8333, 1.0, 0.1677], ["Ga", 0.6667, 0.1667, 0.1677], ["Ga", 0.8333, 0.5, 0.1677], ["Ga", 0.0, 0.8333, 0.1677], ["Ga", 1.0, 0.3333, 0.1677], ["N", 0.0, 0.5, 0.1815], ["N", 0.1667, 0.8333, 0.1815], ["N", 0.0, 0.0, 0.1815], ["N", 0.1667, 0.3333, 0.1815], ["N", 0.3333, 0.6667, 0.1815], ["N", 0.3333, 0.1667, 0.1815], ["N", 0.5, 0.5, 0.1815], ["N", 0.6667, 0.8333, 0.1815], ["N", 0.5, 0.0, 0.1815], ["N", 0.6667, 0.3333, 0.1815], ["N", 0.8333, 0.6667, 0.1815], ["N", 0.8333, 0.1667, 0.1815], ["Ga", 0.0, 0.5, 0.2236], ["Ga", 0.1667, 0.8333, 0.2236], ["Ga", 0.0, 0.0, 0.2236], ["Ga", 0.1667, 0.3333, 0.2236], ["Ga", 0.3333, 0.6667, 0.2236], ["Ga", 0.3333, 0.1667, 0.2236], ["Ga", 0.5, 0.5, 0.2236], ["Ga", 0.6667, 0.8333, 0.2236], ["Ga", 0.5, 0.0, 0.2236], ["Ga", 0.6667, 0.3333, 0.2236], ["Ga", 0.8333, 0.6667, 0.2236], ["Ga", 0.8333, 0.1667, 0.2236], ["N", 0.1667, 0.6667, 0.2374], ["N", 0.3333, 1.0, 0.2374], ["N", 0.1667, 0.1667, 0.2374], ["N", 0.3333, 0.5, 0.2374], ["N", 0.5, 0.8333, 0.2374], ["N", 0.5, 0.3333, 0.2374], ["N", 0.6667, 0.6667, 0.2374], ["N", 0.8333, 1.0, 0.2374], ["N", 0.6667, 0.1667, 0.2374], ["N", 0.8333, 0.5, 0.2374], ["N", 0.0, 0.8333, 0.2374], ["N", 1.0, 0.3333, 0.2374], ["H", 0.3333, 1.0, 0.2593], ["H", 0.1667, 0.1667, 0.2593], ["H", 0.3333, 0.5, 0.2593], ["H", 0.5, 0.8333, 0.2593], ["H", 0.6667, 0.6667, 0.2593], ["H", 0.6667, 0.1667, 0.2593], ["H", 0.8333, 0.5, 0.2593], ["H", 0.0, 0.8333, 0.2593], ["H", 1.0, 0.3333, 0.2593], ["Mg", 0.9797, 0.8249, 0.6588], ["O", 0.9693, 0.0355, 0.8709], ["O", 0.9851, 0.6243, 0.6859], ["Mg", 0.483, 0.4208, 0.825], ["O", 0.6546, 0.674, 0.7355], ["O", 0.3513, 0.5607, 0.7381], ["N", 0.2154, 0.542, 0.7981], ["Mg", 0.671, 0.1701, 0.6639], ["O", 0.8322, 0.5453, 0.7396], ["O", 0.5116, 0.6788, 0.6904], ["Mg", 0.762, 0.9083, 0.8845], ["O", 0.6719, 0.8561, 0.6429], ["O", 0.6917, 0.7064, 0.8683], ["O", 0.6325, 0.288, 0.8583], ["Al", 0.831, 0.837, 0.9496], ["Al", 0.4852, 0.5427, 0.7193], ["Al", 0.3449, 0.2071, 0.6907], ["O", 0.1427, 0.5934, 0.9132], ["Mg", 0.4022, 0.6882, 0.7717], ["Mg", 0.7986, 0.2559, 0.7719], ["Mg", 0.4933, 0.5597, 0.8741], ["O", 0.9648, 0.3082, 0.7392], ["O", 0.9884, 0.9809, 0.9615], ["Mg", 0.6563, 0.3526, 0.7183], ["Al", 0.5415, 0.8585, 0.9454], ["Al", 0.7888, 0.3034, 0.8697], ["O", 0.4989, 0.5198, 0.6421], ["Mg", 0.1984, 0.3448, 0.7878], ["Mg", 0.1305, 0.1593, 0.6598], ["Al", 0.0162, 0.3088, 0.948], ["O", 0.1124, 0.0105, 0.7809], ["Mg", 0.536, 0.3762, 0.6581], ["O", 0.6558, 0.1071, 0.799], ["Mg", 0.6795, 0.5489, 0.7645], ["O", 0.9078, 0.4458, 0.8477], ["O", 0.3751, 0.3847, 0.6947], ["N", 0.3722, 0.7021, 0.9568], ["O", 0.4958, 0.491, 0.9622], ["Al", 0.7742, 0.6608, 0.8956], ["Mg", 0.4584, 0.9647, 0.7852], ["O", 0.5461, 0.1491, 0.9127], ["O", 0.9866, 0.4852, 0.6433], ["Al", 0.8327, 0.5084, 0.8186], ["O", 0.8441, 0.3134, 0.6878], ["N", 0.3311, 0.1819, 0.65], ["O", 0.8458, 0.1819, 0.9608], ["O", 0.1124, 0.614, 0.7413], ["Mg", 0.95, 0.2053, 0.8865], ["O", 0.6277, 0.5024, 0.9104], ["Mg", 0.7406, 0.7028, 0.8276], ["Al", 0.3452, 0.659, 0.8274], ["O", 0.3377, 0.5102, 0.9014], ["N", 0.1505, 0.8249, 0.6443], ["Mg", 0.9477, 0.5194, 0.9234], ["Mg", 0.7158, 0.2284, 0.9394], ["O", 0.9165, 0.44, 0.793], ["Mg", 0.3461, 0.5114, 0.9436], ["O", 0.8398, 0.1669, 0.6424], ["O", 0.9033, 0.6198, 0.8961], ["Mg", 0.3229, 0.501, 0.6645], ["O", 0.3055, 0.6593, 0.6444], ["O", 0.472, 0.8106, 0.8065], ["O", 0.346, 0.2834, 0.7966], ["Mg", 0.1769, 0.0015, 0.7416], ["O", 0.8252, 0.8211, 0.9134], ["N", 0.8404, 0.9129, 0.8121], ["O", 0.4951, 0.1852, 0.6948], ["O", 0.2289, 0.1306, 0.8996], ["O", 0.4316, 0.8624, 0.7477], ["Mg", 0.2428, 0.3096, 0.8853], ["O", 0.1112, 0.3712, 0.8666], ["Mg", 0.0259, 0.6614, 0.8632], ["Al", 0.1583, 0.6837, 0.6641], ["Al", 0.2366, 0.7286, 0.9383], ["O", 0.5177, 0.0043, 0.96], ["O", 0.1488, 0.8675, 0.8716], ["Al", 0.9782, 0.0621, 0.8322], ["O", 0.92, 0.6858, 0.8324], ["O", 0.3733, 0.0439, 0.8099], ["O", 0.0602, 0.7227, 0.782], ["Al", 0.2566, 0.1004, 0.8055], ["Mg", 0.6767, 0.9572, 0.817], ["O", 0.4469, 0.5801, 0.8341], ["Mg", 0.9724, 0.9977, 0.7107], ["Mg", 0.1498, 0.129, 0.9382], ["O", 0.6815, 0.8462, 0.9627], ["O", 0.9702, 0.9936, 0.6425], ["O", 0.8228, 0.6509, 0.6418], ["O", 0.8491, 0.328, 0.9067], ["Mg", 0.5454, 0.1279, 0.8325], ["O", 0.9996, 0.8332, 0.7306], ["O", 0.1434, 0.0594, 0.8355], ["O", 0.3271, 0.8819, 0.9154], ["O", 0.1362, 0.4665, 0.6895], ["Mg", 0.0127, 0.8398, 0.8058], ["Al", 0.821, 0.0071, 0.6621], ["Al", 0.0026, 0.6912, 0.7461], ["O", 0.3097, 0.8109, 0.6877], ["O", 0.0004, 0.4584, 0.9596], ["Mg", 0.167, 0.3732, 0.7245], ["Al", 0.6455, 0.4998, 0.9478], ["Al", 0.5929, 0.0392, 0.8883], ["O", 0.3734, 0.1151, 0.7492], ["O", 0.1477, 0.7846, 0.9604], ["Al", 0.8289, 0.1657, 0.7165], ["N", 0.2499, 0.6808, 0.8586], ["Mg", 0.4852, 0.8273, 0.6649], ["Al", 0.2087, 0.5399, 0.8843], ["Al", 0.1258, 0.0114, 0.8732], ["O", 0.6905, 0.3481, 0.6428], ["O", 0.3245, 0.1214, 0.9571], ["O", 0.8274, 0.8404, 0.6867], ["O", 0.2121, 0.263, 0.7501], ["Mg", 0.6602, 0.683, 0.6612], ["Mg", 0.5234, 0.3026, 0.8886], ["Mg", 0.6769, 0.8482, 0.7166], ["O", 0.0223, 0.2119, 0.8095], ["O", 0.1811, 0.3457, 0.9638], ["N", 0.7568, 0.114, 0.8668], ["O", 0.7944, 0.6633, 0.9613], ["Al", 0.2987, 0.8517, 0.8756], ["O", 0.0615, 0.2352, 0.9193], ["O", 0.689, 0.1926, 0.7353], ["O", 0.1434, 0.3327, 0.6436], ["O", 0.4185, 0.3595, 0.8649], ["O", 0.5055, 0.0046, 0.6445], ["O", 0.1748, 0.0781, 0.7008], ["N", 0.6759, 0.5112, 0.8064], ["O", 0.6942, 0.0128, 0.6904], ["Al", 0.3734, 0.2714, 0.758], ["O", 0.6958, 0.4995, 0.6865], ["Al", 0.0862, 0.5732, 0.7804], ["Mg", 0.979, 0.4695, 0.7138], ["Al", 0.4024, 0.0405, 0.9364], ["Mg", 0.9396, 0.0386, 0.7753], ["Mg", 0.0388, 0.3936, 0.8279], ["Mg", 0.8116, 0.6745, 0.711], ["Mg", 0.3029, 0.704, 0.7209], ["Al", 0.8374, 0.5084, 0.6616], ["O", 0.9678, 0.1539, 0.6865], ["Mg", 0.3292, 0.9833, 0.6609], ["O", 0.677, 0.365, 0.9599], ["O", 0.8431, 0.019, 0.7377], ["O", 0.5206, 0.4076, 0.7414], ["O", 0.6046, 0.9121, 0.9101], ["Al", 0.9941, 0.3314, 0.6641], ["O", 0.4598, 0.9808, 0.8631], ["Mg", 0.4913, 0.0523, 0.727]]}, "definitions": "The barrier for holes is the channel's valence edge less the insulator's, and that for electrons is the insulator's conduction edge less the channel's. By our own rule, the glass's valence edge passes over one filled level for every 20 anions, which in oxides usually puts it 0.2 to 0.7 eV under the highest, and with nitrogen can put it further. Its conduction edge passes over up to as many empty levels that are spread over fewer than ten atoms.", "run_times": ["r²SCAN and HSE06 on the channel's crystal (4 atoms): 11 s on 16 vCPUs (Intel Xeon).", "melt, quench and vibrations of the glass with PET-MAD, 6 runs (129 atoms): 2,549 to 3,671 s each on 4 vCPUs (AMD EPYC).", "r²SCAN relaxation of the glass in the DFT code, 6 runs (129 atoms): 149 to 691 s each on 16 vCPUs (Intel Xeon).", "levels of the glass in the DFT code, once with HSE06 and twice with dielectric-dependent PBE0, 6 runs (129 atoms): 318 to 436 s each on 16 vCPUs (Intel Xeon).", "melt and quench of the insulator on the channel with PET-MAD, 10 runs (316 atoms): 1,097 to 2,435 s each on 16 vCPUs (AMD EPYC, Intel Xeon).", "r²SCAN relaxation of the stack in the DFT code, 10 runs (406 atoms): 398 to 680 s each on 16 vCPUs (Intel Xeon)."]}